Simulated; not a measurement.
{"formula": "As2SeS2", "space_group": "P2_1/c", "property": "infrared spectrum", "method": {"name": "r²SCAN+rVV10, from the harmonic vibrations at Γ and the Born charges, with the response to a field in r²SCAN", "program": "dft", "known_error": "In our tests of r²SCAN on 200 measured infrared and Raman lines of 41 crystals, half of the frequencies were within 1.6% and nine in ten within 7%, soft ones worst, but no intensity was compared with a measurement."}, "notes": ["By symmetry, the optical modes are 15Ag + 15Bg, seen in Raman spectra alone; and 14Au + 13Bu, seen in infrared spectra alone.", "Only a few kinds of bond are examined in naming a mode's motion, so it may also stretch others.", "The lines are at their harmonic, transverse frequencies. Stability away from Γ wasn't calculated. Intensities are areas, averaged over directions and for a mole of the formula as it's written. A relative one has the largest as 100, and is null where symmetry forbids the line. Brackets give the direction of the field that is absorbed. Only the main shares of the kinetic energy are given.", "The remaining notes are on the crystal's structure and ground state.", "The gap in r²SCAN+rVV10 is typically 20 to 30% too narrow, by our tests."], "caution": "The crystal's structure or ground state is in some doubt; see the notes after the results.", "values": {"infrared_active_lines": 27, "strongest_line_cm-1": 291, "its_intensity_km_per_mol": 516, "total_intensity_km_per_mol": 1195, "highest_polar_longitudinal_frequency_cm-1": 374, "lines": [{"frequency_cm-1": 44, "symmetry": "Ag", "relative_intensity": null, "raman_active": true, "kinetic_energy": "As 54%, Se 25%, S 22%"}, {"frequency_cm-1": 49, "symmetry": "Au (∥ b)", "relative_intensity": 0, "raman_active": false, "kinetic_energy": "As 52%, Se 40%"}, {"frequency_cm-1": 51, "symmetry": "Bg", "relative_intensity": null, "raman_active": true, "kinetic_energy": "As 46%, Se 34%, S 20%"}, {"frequency_cm-1": 62, "symmetry": "Ag", "relative_intensity": null, "raman_active": true, "kinetic_energy": "As 44%, S 29%, Se 27%"}, {"frequency_cm-1": 69, "symmetry": "Au (∥ b)", "relative_intensity": 0, "raman_active": false, "kinetic_energy": "As 53%, S 40%"}, {"frequency_cm-1": 70, "symmetry": "Ag", "relative_intensity": null, "raman_active": true, "kinetic_energy": "As 54%, S 24%, Se 22%"}, {"frequency_cm-1": 74, "symmetry": "Ag", "relative_intensity": null, "raman_active": true, "kinetic_energy": "As 65%, Se 20%"}, {"frequency_cm-1": 74, "symmetry": "Bu (⊥ b)", "relative_intensity": 0, "raman_active": false, "kinetic_energy": "As 50%, Se 27%, S 23%"}, {"frequency_cm-1": 77, "symmetry": "Bg", "relative_intensity": null, "raman_active": true, "kinetic_energy": "As 65%, S 27%"}, {"frequency_cm-1": 85, "symmetry": "Bg", "relative_intensity": null, "raman_active": true, "kinetic_energy": "Se 66%, As 24%"}, {"frequency_cm-1": 90, "symmetry": "Au (∥ b)", "relative_intensity": 5, "raman_active": false, "kinetic_energy": "Se 75%"}, {"frequency_cm-1": 90, "symmetry": "Ag", "relative_intensity": null, "raman_active": true, "kinetic_energy": "Se 46%, As 34%, S 20%"}, {"frequency_cm-1": 91, "symmetry": "Bu (⊥ b)", "relative_intensity": 2, "raman_active": false, "kinetic_energy": "S 44%, As 44%"}, {"frequency_cm-1": 92, "symmetry": "Bg", "relative_intensity": null, "raman_active": true, "kinetic_energy": "As 57%, Se 27%, S 17%"}, {"frequency_cm-1": 100, "symmetry": "Bu (⊥ b)", "relative_intensity": 7, "raman_active": false, "kinetic_energy": "Se 56%, As 35%"}, {"frequency_cm-1": 101, "symmetry": "Bg", "relative_intensity": null, "raman_active": true, "kinetic_energy": "S 43%, As 40%, Se 17%"}, {"frequency_cm-1": 105, "symmetry": "Bu (⊥ b)", "relative_intensity": 2, "raman_active": false, "kinetic_energy": "S 64%, As 27%"}, {"frequency_cm-1": 106, "symmetry": "Au (∥ b)", "relative_intensity": 0, "raman_active": false, "kinetic_energy": "As 58%, S 34%"}, {"frequency_cm-1": 111, "symmetry": "Ag", "relative_intensity": null, "raman_active": true, "kinetic_energy": "S 75%"}, {"frequency_cm-1": 123, "symmetry": "Bg", "relative_intensity": null, "raman_active": true, "kinetic_energy": "As 57%, S 23%, Se 20%"}, {"frequency_cm-1": 127, "symmetry": "Au (∥ b)", "relative_intensity": 0, "raman_active": false, "kinetic_energy": "S 55%, As 26%, Se 19%"}, {"frequency_cm-1": 131, "symmetry": "Ag", "relative_intensity": null, "raman_active": true, "kinetic_energy": "As 51%, Se 26%, S 23%"}, {"frequency_cm-1": 135, "symmetry": "Bu (⊥ b)", "relative_intensity": 0, "raman_active": false, "kinetic_energy": "As 50%, Se 31%, S 19%"}, {"frequency_cm-1": 138, "symmetry": "Bg", "relative_intensity": null, "raman_active": true, "kinetic_energy": "S 57%, As 39%"}, {"frequency_cm-1": 142, "symmetry": "Au (∥ b)", "relative_intensity": 1, "raman_active": false, "kinetic_energy": "As 69%, S 26%"}, {"frequency_cm-1": 148, "symmetry": "Bg", "relative_intensity": null, "raman_active": true, "kinetic_energy": "As 44%, S 39%, Se 17%"}, {"frequency_cm-1": 153, "symmetry": "Au (∥ b)", "relative_intensity": 1, "raman_active": false, "kinetic_energy": "As 52%, S 33%, Se 16%"}, {"frequency_cm-1": 159, "symmetry": "Au (∥ b)", "relative_intensity": 2, "raman_active": false, "kinetic_energy": "S 66%, As 31%"}, {"frequency_cm-1": 160, "symmetry": "Bu (⊥ b)", "relative_intensity": 2, "raman_active": false, "kinetic_energy": "As 58%, S 28%"}, {"frequency_cm-1": 163, "symmetry": "Ag", "relative_intensity": null, "raman_active": true, "kinetic_energy": "As 60%, S 25%, Se 15%"}, {"frequency_cm-1": 168, "symmetry": "Bg", "relative_intensity": null, "raman_active": true, "kinetic_energy": "S 62%, As 30%"}, {"frequency_cm-1": 187, "symmetry": "Bu (⊥ b)", "relative_intensity": 3, "raman_active": false, "kinetic_energy": "S 67%, As 29%"}, {"frequency_cm-1": 188, "symmetry": "Ag", "relative_intensity": null, "raman_active": true, "kinetic_energy": "S 63%, As 31%"}, {"frequency_cm-1": 212, "symmetry": "Ag", "relative_intensity": null, "raman_active": true, "kinetic_energy": "Se 51%, As 47%"}, {"frequency_cm-1": 215, "symmetry": "Au (∥ b)", "relative_intensity": 28, "raman_active": false, "kinetic_energy": "Se 54%, As 43%"}, {"frequency_cm-1": 219, "symmetry": "Bg", "relative_intensity": null, "raman_active": true, "kinetic_energy": "Se 55%, As 43%"}, {"frequency_cm-1": 226, "symmetry": "Bu (⊥ b)", "relative_intensity": 11, "raman_active": false, "kinetic_energy": "Se 54%, As 45%"}, {"frequency_cm-1": 241, "symmetry": "Au (∥ b)", "relative_intensity": 2, "raman_active": false, "kinetic_energy": "As 52%, Se 43%"}, {"frequency_cm-1": 243, "symmetry": "Ag", "relative_intensity": null, "raman_active": true, "kinetic_energy": "As 54%, Se 45%"}, {"frequency_cm-1": 256, "symmetry": "Bg", "relative_intensity": null, "raman_active": true, "kinetic_energy": "As 55%, Se 40%"}, {"frequency_cm-1": 259, "symmetry": "Bu (⊥ b)", "relative_intensity": 3, "raman_active": false, "kinetic_energy": "As 59%, Se 37%"}, {"frequency_cm-1": 291, "symmetry": "Ag", "relative_intensity": null, "raman_active": true, "kinetic_energy": "S 75%, As 25%", "motion": "stretches As–S"}, {"frequency_cm-1": 291, "symmetry": "Bu (⊥ b)", "relative_intensity": 100, "raman_active": false, "kinetic_energy": "S 71%, As 29%", "motion": "stretches As–S"}, {"frequency_cm-1": 325, "symmetry": "Bg", "relative_intensity": null, "raman_active": true, "kinetic_energy": "S 72%, As 26%", "motion": "stretches As–S"}, {"frequency_cm-1": 325, "symmetry": "Au (∥ b)", "relative_intensity": 4, "raman_active": false, "kinetic_energy": "S 74%, As 26%", "motion": "stretches As–S"}, {"frequency_cm-1": 332, "symmetry": "Bg", "relative_intensity": null, "raman_active": true, "kinetic_energy": "S 77%, As 22%", "motion": "stretches As–S"}, {"frequency_cm-1": 333, "symmetry": "Au (∥ b)", "relative_intensity": 9, "raman_active": false, "kinetic_energy": "S 76%, As 22%", "motion": "stretches As–S"}, {"frequency_cm-1": 334, "symmetry": "Ag", "relative_intensity": null, "raman_active": true, "kinetic_energy": "S 77%, As 22%", "motion": "stretches As–S"}, {"frequency_cm-1": 338, "symmetry": "Bu (⊥ b)", "relative_intensity": 7, "raman_active": false, "kinetic_energy": "S 76%, As 24%", "motion": "stretches As–S"}, {"frequency_cm-1": 352, "symmetry": "Bu (⊥ b)", "relative_intensity": 14, "raman_active": false, "kinetic_energy": "S 73%, As 25%", "motion": "stretches As–S"}, {"frequency_cm-1": 352, "symmetry": "Au (∥ b)", "relative_intensity": 14, "raman_active": false, "kinetic_energy": "S 75%, As 24%", "motion": "stretches As–S"}, {"frequency_cm-1": 353, "symmetry": "Ag", "relative_intensity": null, "raman_active": true, "kinetic_energy": "S 73%, As 27%", "motion": "stretches As–S"}, {"frequency_cm-1": 360, "symmetry": "Bg", "relative_intensity": null, "raman_active": true, "kinetic_energy": "S 73%, As 27%", "motion": "stretches As–S"}, {"frequency_cm-1": 367, "symmetry": "Bu (⊥ b)", "relative_intensity": 12, "raman_active": false, "kinetic_energy": "S 77%, As 23%", "motion": "stretches As–S"}, {"frequency_cm-1": 371, "symmetry": "Ag", "relative_intensity": null, "raman_active": true, "kinetic_energy": "S 78%, As 22%", "motion": "stretches As–S"}, {"frequency_cm-1": 371, "symmetry": "Au (∥ b)", "relative_intensity": 0, "raman_active": false, "kinetic_energy": "S 74%, As 26%", "motion": "stretches As–S"}, {"frequency_cm-1": 372, "symmetry": "Bg", "relative_intensity": null, "raman_active": true, "kinetic_energy": "S 73%, As 26%", "motion": "stretches As–S"}]}, "structure": {"cell": {"a": 4.483, "b": 9.459, "c": 11.922, "beta": 107.48}, "sites": [["As", "4e", 0.053, 0.1288, 0.2786], ["As", "4e", 0.288, 0.673, 0.9832], ["Se", "4e", 0.1803, 0.0825, 0.6633], ["S", "4e", 0.0603, 0.7044, 0.5987], ["S", "4e", 0.3688, 0.6313, 0.3831]], "relaxed_in": "r²SCAN+rVV10", "starting_structure": "a calculated one from the Materials Project"}, "ground_state": {"method": "r²SCAN+rVV10", "program": "dft", "energy_above_hull_meV_per_atom": 20, "magnetic_order": "none"}, "notes_on_the_results": {"notes": ["The Born charges, as means over directions and each element's atoms, are 2.27 for As, −1.45 for Se and −1.54 for S. A line's dipole needn't follow from the mean Born charges, since their principal values run from 0.94 to 3.44 for As, from −2.24 to −0.61 for Se and from −3.05 to −0.68 for S.", "The remaining notes are on the crystal's structure and ground state.", "The crystal's relaxation moved far from the starting structure.", "The crystal lies 20 meV per atom above another structure of this formula, one from our own calculations in space group P2_1/c too but with its atoms arranged differently."]}, "run_times": {"this_property": ["r²SCAN+rVV10 finite-difference Γ-point phonons with their ground state (20 atoms, 48 k-points): 6.8 min on 16 vCPUs (AMD EPYC).", "r²SCAN DFPT permittivity and Born charges with their ground state (20 atoms, 48 k-points, further k-points of its own for the field's response): 2.2 min on 16 vCPUs (AMD EPYC).", "Together these used 2.4 vCPU-hours."]}}